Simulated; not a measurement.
{"formula": "Y2Au4Al", "space_group": "R-3m", "property": "Mössbauer parameters", "of": {"nucleus": "197Au"}, "method": {"name": "r²SCAN", "program": "dft", "known_error": "Those of linear gold(I) were 11 to 38% too small, and those of square-planar gold(III) up to 1.9 mm/s off, most of all where the measured one is near zero."}, "notes": ["Spin–orbit coupling is left out, which can move the gradients at and beside Au. In our tests it moved some heavy elements' by next to nothing, and Bi's in Bi₂Se₃ by over half.", "The line was fitted to shifts from −1.47 to +2.45 mm/s, so one outside that range may be further off."], "structure": {"cell": {"a": 4.486, "c": 25.527}, "sites": [["Y", "6c", 0, 0, 0.425], ["Au", "6c", 0, 0, 0.1854], ["Au", "6c", 0, 0, 0.3035], ["Al", "3a", 0, 0, 0]], "relaxed_in": "r²SCAN", "starting_structure": "a calculated one from the Alexandria database"}, "values": {"sites": {"Au1": {"isomer_shift_mm_per_s": null, "quadrupole_splitting_mm_per_s": -1.13, "Vzz_1e21_V_per_m2": -10.6, "asymmetry": 0, "Vzz_axis": "along c (towards a neighbouring Au)"}, "Au2": {"isomer_shift_mm_per_s": null, "quadrupole_splitting_mm_per_s": 0.25, "Vzz_1e21_V_per_m2": 2.32, "asymmetry": 0, "Vzz_axis": "along c (towards a neighbouring Au)"}}}, "ground_state": {"method": "r²SCAN", "program": "dft", "energy_above_hull_meV_per_atom": 76, "magnetic_order": "none"}, "notes_on_the_results": {"notes": ["The parameters are for atoms at rest. Velocities are for the γ ray of 77.3 keV. The splitting has the sign of eQVzz, for the ground level's tabulated quadrupole moment Q of +547 mb (Stone, IAEA, INDC(NDS)-0833, 2021). A site's number counts its element's sites in the structure's order.", "At Au1 the isomer shift comes out as +4.80 mm/s.", "At Au2 the isomer shift comes out as +4.50 mm/s.", "By Löwdin's projections in the DFT code, Au1's d orbitals hold 9.67 electrons, and dxy + dx²−y² − (dxz + dyz)/2 − dz² is −0.03, with z along the axis of Vzz; Au2's d orbitals hold 9.58 electrons, and dxy + dx²−y² − (dxz + dyz)/2 − dz² is −0.03, with z along the axis of Vzz. These counts move charge from anions to cations, so they compare only between sites with like neighbours, and to about 0.03 electron. A positive imbalance makes Vzz more positive, but uneven p orbitals, which aren't counted, often outweigh it.", "The isomer shift is against a source in Pt, from the density at the nucleus by a straight line that is fitted to the measured shifts of 12 sites. It misses those by nearly a fifth of their range, so the shift isn't given as a value."]}, "run_times": {"this_property": ["r²SCAN single point with electric field gradients (7 atoms, 2,916 k-points): 2.5 min on 4 vCPUs (Intel Xeon).", "r²SCAN single point with electric field gradients on a coarser k-mesh as a check (7 atoms, 1,372 k-points): 49 s on 4 vCPUs (Intel Xeon).", "r²SCAN single point (7 atoms, 722 k-points): 49 s on 4 vCPUs (Intel Xeon).", "Together these used 17 vCPU-minutes."]}}